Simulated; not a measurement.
{"formula": "Sc3Rh4Ge", "space_group": "P4/mmm", "property": "electric field gradients and quadrupole couplings", "method": {"name": "r²SCAN", "program": "dft", "known_error": "In our tests on 74 crystals, 83 quadrupole couplings of various elements lay typically 10% from the measured ones, and within 25% four times in five, though small ones can be far off."}, "notes": ["The gradients are for atoms at rest. Vzz is the tensor's principal value of largest size. A coupling is the size of eQVzz/h, for the isotope's tabulated quadrupole moment Q (Stone, IAEA, INDC(NDS)-0833, 2021). A site's number counts its element's sites in the structure's order."], "caution": "Some of these results are doubtful; see the notes after them.", "values": {"sites": {"Sc1": {"Vzz_1e21_V_per_m2": 0.89, "asymmetry": 0.0, "Vzz_axis": "along c", "isotope": "45Sc", "quadrupole_coupling_size_MHz": 4.76, "highest_NQR_line_MHz": 1.02}, "Sc2": {"Vzz_1e21_V_per_m2": -1.21, "asymmetry": 0.0, "Vzz_axis": "along c", "isotope": "45Sc", "quadrupole_coupling_size_MHz": 6.46, "highest_NQR_line_MHz": 1.38}, "Sc3": {"Vzz_1e21_V_per_m2": 2.27, "asymmetry": 0.0, "Vzz_axis": "along c", "isotope": "45Sc", "quadrupole_coupling_size_MHz": 12.1, "highest_NQR_line_MHz": 2.59}, "Rh": {"Vzz_1e21_V_per_m2": 3.42, "asymmetry": 0.12}, "Ge": {"Vzz_1e21_V_per_m2": 0.93, "asymmetry": 0.0, "isotope": "73Ge", "quadrupole_coupling_size_MHz": 4.4, "highest_NQR_line_MHz": 0.734}}}, "structure": {"cell": {"a": 4.467, "c": 6.286}, "sites": [["Sc", "1a", 0, 0, 0], ["Sc", "1b", 0, 0, 0.5], ["Sc", "1c", 0.5, 0.5, 0], ["Rh", "4i", 0, 0.5, 0.2551], ["Ge", "1d", 0.5, 0.5, 0.5]], "relaxed_in": "r²SCAN", "starting_structure": "a calculated one from the Alexandria database"}, "ground_state": {"method": "r²SCAN", "program": "dft", "energy_above_hull_meV_per_atom": 39, "magnetic_order": "none"}, "notes_on_the_results": {"notes": ["At Rh and Ge, a coarser mesh of k-points may change the gradient by up to a quarter, or by 0.04 × 10²¹ V/m² where it is small."]}, "run_times": {"this_property": ["r²SCAN single point with electric field gradients (8 atoms, 2,916 k-points): 11 s on 16 vCPUs (AMD EPYC).", "r²SCAN single point with electric field gradients (8 atoms, 1,372 k-points): 23 s on 4 vCPUs (AMD EPYC).", "Together these used 4.5 vCPU-minutes."]}}